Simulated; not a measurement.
{"formula": "La4RhAu3", "space_group": "Pmm2", "property": "Bader charges", "method": {"name": "r²SCAN, with Bader's analysis of the density", "program": "our DFT code", "known_error": "In our tests on over 100 crystals, our DFT code's and VASP's mean charges of an element differed by 0.01 e in the median, and by about 0.3 e at most, in perchlorates, where our DFT code's match a calculation with all the electrons."}, "notes": ["Sites are numbered by element in the order of the structure's list, and are given only where an element's atoms differ by 0.05 e or more.", "A Bader charge is not an oxidation state: in a salt it's usually smaller, and in an alloy it also counts how the atoms share the space.", "Our own script averages the atoms' charges, and gives any maximum of the density on a bond between two like atoms of a non-metal or metalloid to those atoms.", "Electrons between the atoms, as in an electride, count as an atom's unless the density has a maximum there.", "The values leave out spin–orbit coupling."], "values": {"mean_charges_e": {"La": 1.43, "Rh": -1.42, "Au": -1.44}, "charges_of_unlike_sites_e": {"La1": 1.37, "La2": 1.51, "La3": 1.48, "La4": 1.37, "Au1": -1.5, "Au2": -1.4, "Au3": -1.42}, "mean_basin_volumes_Å3": {"La": 23.4, "Rh": 27.4, "Au": 31.2}}, "structure": {"cell": {"a": 4.055, "b": 4.793, "c": 11.032}, "sites": [["La", "1a", 0, 0, 0], ["La", "1b", 0, 0.5, 0.2916], ["La", "1c", 0.5, 0, 0.5377], ["La", "1d", 0.5, 0.5, 0.7963], ["Rh", "1a", 0, 0, 0.761], ["Au", "1b", 0, 0.5, 0.578], ["Au", "1c", 0.5, 0, 0.2458], ["Au", "1d", 0.5, 0.5, 0.0734]], "relaxed_in": "r²SCAN", "starting_structure": "a calculated one from the Alexandria database"}, "ground_state": {"method": "r²SCAN", "program": "our DFT code", "energy_above_hull_meV_per_atom": 4, "magnetic_order": "none"}, "run_times": {"this_property": ["Our DFT code, r²SCAN single point with Bader charges (8 atoms, 432 k-points): 57 s on 4 vCPUs (AMD EPYC)."]}}